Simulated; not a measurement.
{"formula": "V6Cr3Mn", "space_group": "P2_1/m", "property": "magnetic ground state among collinear orders", "method": {"name": "r²SCAN", "program": "dft", "known_error": "On metals of V to Ni other than oxides and halides in our tests, it told rightly whether a magnet has a net moment or is an antiferromagnet in 82 of 96, made strong magnets' net moments 14% too large on average, and gave moments to 13 of 22 that have no magnetic order. Its competing phases and elements may have used any of our builds. Put on one zero, their energies agreed within 0.13 meV per atom in nine of ten, but about one magnetic run in fifty ended in another state."}, "notes": ["The moments are spins alone, and a site's is that within a sphere whose radius is about 0.4 of its atom's shortest bond.", "A label such as V1 counts that element's sites, in the structure's order.", "r²SCAN puts the magnetic metals Cr, Fe and Co too low in energy beside many of their compounds, so one that has been made can seem unstable, most of all where that element is among its competing phases.", "Plain r²SCAN's moments in the antiferromagnetic metals that we tested were about right where the measured ones are large, but 1 to 2 μB too high where those are about 2 μB or less. Plain r²SCAN also gives moments, small or large, to many metals that have no magnetic order."], "caution": "Some of these results are doubtful; see the notes after them.", "structure": {"cell": {"a": 7.349, "b": 4.105, "c": 8.839, "beta": 107.66}, "sites": [["V", "2e", 0.0475, 0.25, 0.398], ["V", "2e", 0.248, 0.25, 1.0003], ["V", "2e", 0.3477, 0.25, 0.2993], ["V", "2e", 0.4491, 0.25, 0.601], ["V", "2e", 0.6518, 0.25, 0.1982], ["V", "2e", 0.8558, 0.25, 0.8029], ["Cr", "2e", 0.1518, 0.25, 0.701], ["Cr", "2e", 0.7512, 0.25, 0.4984], ["Cr", "2e", 0.9481, 0.25, 0.1012], ["Mn", "2e", 0.5488, 0.25, 0.902]], "relaxed_in": "r²SCAN", "starting_structure": "a calculated one from the Alexandria database"}, "values": {"magnetic_order": "antiferromagnetic", "kind_of_order_is_decided_in_this_method": true, "net_moment_μB_per_formula_unit": 0.0, "site_moments_μB": {"V1": [1.0, -1.0], "V2": [1.08, -1.08], "V3": [0.19, -0.19], "V4": [0.91, -0.91], "V5": [1.24, -1.24], "V6": [0.42, -0.42], "Cr1": [1.59, -1.59], "Cr2": [1.59, -1.59], "Cr3": [1.1, -1.1], "Mn": [2.12, -2.12]}, "list_of_orders": [{"order": "Cr and Mn opposed to V (spins opposed in all of the Cr1–V4 pairs at 2.51 Å, all of the Cr3–V6 pairs at 2.52 Å, all of the Cr1–V2 pairs at 2.53 Å, all of the Cr2–V4 pairs at 2.53 Å, all of the Cr1–V1 pairs at 2.55 Å, all of the Cr3–V6 pairs at 2.55 Å, all of the Cr2–V4 pairs at 2.57 Å and none of the V3–V4 pairs at 2.57 Å) (1.0 to 1.3 μB on V)", "energy_meV_per_magnetic_atom": 0}, {"order": "spins opposed in all of the Cr1–V4 pairs at 2.51 Å, all of the Cr3–V6 pairs at 2.52 Å, all of the Cr1–V2 pairs at 2.53 Å, all of the Cr2–V4 pairs at 2.53 Å, all of the Cr1–V1 pairs at 2.55 Å, all of the Cr3–V6 pairs at 2.55 Å, all of the Cr2–V4 pairs at 2.57 Å and half of the V3–V4 pairs at 2.57 Å (0.9 to 1.3 μB on V)", "energy_meV_per_magnetic_atom": 5.8}, {"order": "spins opposed in all of the Cr1–V4 pairs at 2.51 Å, all of the Cr3–V6 pairs at 2.52 Å, all of the Cr1–V2 pairs at 2.53 Å, all of the Cr2–V4 pairs at 2.53 Å, all of the Cr1–V1 pairs at 2.55 Å, all of the Cr3–V6 pairs at 2.55 Å, all of the Cr2–V4 pairs at 2.57 Å and half of the V3–V4 pairs at 2.57 Å (0.8 to 1.3 μB on V)", "energy_meV_per_magnetic_atom": 5.8}, {"order": "the ground state's order (spins opposed in all of the Cr1–V4 pairs at 2.51 Å, all of the Cr3–V6 pairs at 2.52 Å, all of the Cr1–V2 pairs at 2.53 Å, all of the Cr2–V4 pairs at 2.53 Å, all of the Cr1–V1 pairs at 2.55 Å, none of the Cr3–V6 pairs at 2.55 Å, none of the Cr2–V4 pairs at 2.57 Å and 2/3 of the V3–V4 pairs at 2.57 Å)", "energy_meV_per_magnetic_atom": 6.7}]}, "ground_state": {"method": "r²SCAN", "program": "dft", "energy_above_hull_meV_per_atom": 23}, "notes_on_the_results": {"notes": ["By their coarse meshes of k-points, the list's energies can be several meV off.", "Spins are opposed in all of the Mn–V5 pairs at 2.49 Å and in all of the Cr3–V1 pairs at 2.50 Å.", "This is the lowest state found from 67 collinear starts. The list's distances and energies, per magnetic atom, are from rougher runs with fewer k-points, on the structure relaxed from parallel spins. With the two compared states relaxed and with the full k-points, this state lies 7.7 meV per magnetic atom below the state that parallel spins led to. The order that is lowest in the list ends 7.7 meV per magnetic atom above this one. Some spins of a parallel start turned over by themselves, so there is no relaxed parallel state to compare with. The list leaves out further states, from +6.0 up. The atoms that count as magnetic here are 2/3 of the V, all of the Cr and all of the Mn.", "This order ends lower than in the list, after a relaxation that strains the crystal by up to 2.0% and shifts atoms by up to 0.06 Å."]}}